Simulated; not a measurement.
{"formula": "HfTiFeRu", "space_group": "P4mm", "property": "electric field gradients and quadrupole couplings", "method": {"name": "r²SCAN", "program": "dft", "known_error": "In our tests on 74 crystals, none a known magnet or with a U, 83 quadrupole couplings lay typically 10% from the measured ones, but small ones can be far off, and in four salts with nearly degenerate d orbitals Fe's Mössbauer splittings were mostly 1.6 to 3 times too large."}, "notes": ["The gradients are for atoms at rest. Vzz is the tensor's principal value of largest size. A coupling is the size of eQVzz/h, for the isotope's tabulated quadrupole moment Q (Stone, IAEA, INDC(NDS)-0833, 2021).", "Spin–orbit coupling is left out, which can move the gradients at and beside Hf. In our tests it moved some heavy elements' by next to nothing, and Bi's in Bi₂Se₃ by over half.", "The gradients are those of the magnetic state, whose order, uneven filling of the orbitals or slight distortion can give a site a gradient or an asymmetry that the structure's symmetry forbids. Where it makes a site's atoms differ, the largest is given. An NQR line leaves out the hyperfine field of that order, which would split it.", "The remaining notes are on the crystal's structure and ground state.", "r²SCAN puts the magnetic metals Cr, Fe and Co too low in energy beside many of their compounds, so one that has been made can seem unstable, most of all where that element is among its competing phases.", "r²SCAN can give a metal moments that are too large, or that the real one lacks, and can choose the wrong order."], "caution": "Some of these results are doubtful; see the notes after them.", "values": {"sites": {"Hf": {"Vzz_1e21_V_per_m2": null}, "Ti": {"Vzz_1e21_V_per_m2": -0.02}, "Fe": {"Vzz_1e21_V_per_m2": -0.16, "asymmetry": 0.0}, "Ru": {"Vzz_1e21_V_per_m2": 1.04, "asymmetry": 0.0, "isotope": "101Ru", "quadrupole_coupling_size_MHz": 11.5, "highest_NQR_line_MHz": 3.46}}}, "structure": {"cell": {"a": 3.116, "c": 6.181}, "sites": [["Hf", "1a", 0, 0, 0], ["Ti", "1a", 0, 0, 0.4864], ["Fe", "1b", 0.5, 0.5, 0.2544], ["Ru", "1b", 0.5, 0.5, 0.7304]], "relaxed_in": "r²SCAN", "starting_structure": "a calculated one from the Alexandria database"}, "ground_state": {"method": "r²SCAN", "program": "dft", "energy_above_hull_meV_per_atom": 67, "magnetic_order": "antiferromagnetic"}, "notes_on_the_results": {"notes": ["In 10²¹ V/m², Vzz comes out as +0.19 (asymmetry 0.00) at Hf. That isn't given as a value, since it changes much with the k-points.", "At Ti, a coarser mesh of k-points changes the gradient by 97%.", "At Fe and Ru, a coarser mesh of k-points may change the gradient by up to a quarter, or by 0.04 × 10²¹ V/m² where it is small.", "At Ti the asymmetry comes out as 0.00, with Vzz along c, and 49Ti's coupling and highest NQR line as 0.099 and 0.021 MHz. Only Vzz is given as a value, and it shows only that the gradient is near zero, since in a metal so small a one may be mostly the k-mesh's noise."]}, "run_times": {"this_property": ["r²SCAN single point with electric field gradients, 6 runs (8 atoms, spin-polarised): from 58 s (1,536 k-points) to 3.3 min (3,380 k-points) on 16 vCPUs (AMD EPYC), summing to 12 min."]}}